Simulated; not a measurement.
{"formula": "NaZnZr2F11", "space_group": "C2/m", "property": "phonon spectrum", "method": {"name": "harmonic phonons by finite displacements in r²SCAN", "program": "Our DFT code for the forces and phonopy 4.13 for the interpolation, with our own scripts for the force constants and sums", "known_error": "In our tests of r²SCAN, 11 of 136 crystals with a measured structure had an imaginary mode, and in 7 crystals whose lowest mode was at 20i to 73i cm⁻¹, VASP's lay within 9 cm⁻¹ of it."}, "notes": ["The force constants are from frozen waves at 6 distinct wavevectors, on a superlattice that is at least 11 Å across.", "The LO–TO splitting is from Born charges and ε∞ found by perturbation theory in our DFT code with r²SCAN.", "The optical frequencies at Γ are without the shift of the longitudinal modes.", "The zone's boundary is listed only where a wave doubles the cell.", "The dispersion's lines are in the reciprocal axes of the conventional cell, and run from Γ up to the wave that doubles the primitive cell. A point with * is interpolated, which is least sure for the lowest branches, and can make a real mode imaginary. At ζ = 0 the longitudinal modes have their shift for that direction.", "A negative frequency is an imaginary one.", "Wavevectors q are in the reciprocal axes of the conventional cell.", "The remaining notes are on the crystal's structure and ground state.", "The gap of a halide in r²SCAN is typically 25 to 35% too narrow, by our tests."], "caution": "Some of these results are doubtful; see the notes after them.", "structure": {"cell": {"a": 9.111, "b": 6.712, "c": 7.77, "beta": 116.36}, "sites": [["Na", "2a", 0, 0, 0], ["Zn", "2c", 0, 0, 0.5], ["Zr", "4i", 0.4935, 0, 0.764], ["F", "2d", 0, 0.5, 0.5], ["F", "4g", 0, 0.3277, 0], ["F", "4i", 0.2456, 0, 0.6506], ["F", "4i", 0.2673, 0, 0.1068], ["F", "8j", 0.0171, 0.2043, 0.3133]], "relaxed_in": "r²SCAN", "starting_structure": "a measured one from the Crystallography Open Database"}, "values": {"has_imaginary_modes": true, "most_imaginary_frequency_cm-1": -69, "most_imaginary_at": "q = (1/2, 1/2, 1/2)", "highest_frequency_cm-1": 675, "optical_frequencies_at_gamma_cm-1": [-66, 16, 28, 78, 83, 90, 109, 110, 133, 135, 136, 140, 175, 182, 182, 193, 203, 205, 217, 219, 219, 237, 247, 266, 269, 286, 296, 335, 358, 375, 398, 408, 425, 429, 435, 466, 505, 517, 553, 585, 610, 631], "highest_longitudinal_frequency_at_gamma_cm-1": 675, "frequencies_at_zone_boundary_cm-1": {"q = (1/2, 1/2, 1/2)": [-69, 22, 61, 71, 83, 87, 87, 98, 111, 115, 130, 132, 137, 148, 159, 172, 178, 200, 202, 207, 211, 216, 217, 225, 227, 243, 272, 277, 280, 296, 302, 335, 389, 401, 403, 413, 452, 475, 483, 523, 555, 561, 599, 618, 638], "q = (1/2, 1/2, 0)": [-67, -18, 64, 66, 67, 76, 89, 107, 111, 123, 124, 127, 137, 144, 145, 158, 166, 176, 194, 198, 209, 209, 226, 235, 243, 262, 264, 266, 277, 281, 341, 356, 358, 399, 404, 439, 461, 464, 476, 524, 536, 544, 612, 619, 640], "q = (1, 0, 0)": [-65, -19, 38, 42, 66, 95, 96, 102, 106, 110, 121, 131, 147, 150, 154, 158, 176, 179, 187, 191, 195, 212, 213, 224, 226, 237, 266, 267, 306, 317, 338, 359, 375, 399, 408, 425, 440, 467, 497, 508, 527, 572, 579, 616, 633], "q = (1, 0, 1/2)": [-50, 22, 31, 87, 88, 90, 100, 110, 119, 125, 126, 127, 134, 141, 143, 150, 164, 176, 190, 204, 204, 212, 219, 222, 248, 266, 272, 293, 296, 296, 308, 334, 384, 399, 400, 419, 445, 447, 507, 519, 536, 563, 589, 611, 651], "q = (0, 0, 1/2)": [-42, 16, 30, 56, 56, 64, 74, 83, 87, 102, 118, 126, 142, 143, 148, 158, 166, 197, 215, 216, 218, 225, 232, 235, 240, 245, 261, 273, 287, 316, 317, 330, 383, 398, 416, 428, 445, 446, 486, 504, 519, 596, 598, 621, 648]}, "dispersion_cm-1": {"(ζ, 0, 0)": {"ζ = 0": [-66, 0, 0, 0, 16, 28, 78, 83, 90, 109, 111, 133, 135, 136, 140, 175, 182, 182, 193, 205, 213, 219, 219, 235, 247, 257, 266, 270, 286, 296, 335, 358, 375, 398, 408, 425, 429, 435, 467, 517, 523, 585, 610, 622, 675], "ζ = 1/2*": [-65, -12, 31, 32, 70, 72, 84, 100, 102, 106, 121, 125, 132, 137, 144, 150, 176, 183, 189, 193, 209, 214, 219, 231, 242, 264, 267, 277, 284, 301, 337, 358, 375, 399, 409, 425, 437, 452, 473, 514, 534, 560, 605, 623, 652], "ζ = 1": [-65, -19, 38, 42, 66, 95, 96, 102, 106, 110, 121, 131, 147, 150, 154, 158, 176, 179, 187, 191, 195, 212, 213, 224, 226, 237, 266, 267, 306, 317, 338, 359, 375, 399, 408, 425, 440, 467, 497, 508, 527, 572, 579, 616, 633]}, "(0, ζ, 0)": {"ζ = 0": [-66, 0, 0, 0, 16, 28, 78, 83, 92, 111, 111, 133, 136, 140, 175, 182, 182, 186, 193, 203, 212, 217, 219, 219, 237, 247, 266, 269, 286, 298, 335, 361, 375, 398, 408, 425, 429, 466, 505, 517, 553, 578, 585, 610, 631], "ζ = 1/2*": [-68, -8, 54, 64, 74, 83, 97, 107, 108, 111, 120, 136, 138, 139, 147, 163, 175, 188, 199, 202, 215, 216, 222, 224, 230, 237, 248, 264, 280, 306, 341, 356, 360, 399, 404, 434, 454, 476, 505, 522, 539, 558, 586, 619, 629], "ζ = 1": [-65, -19, 38, 42, 66, 95, 96, 102, 106, 110, 121, 131, 147, 150, 154, 158, 176, 179, 187, 191, 195, 212, 213, 224, 226, 237, 266, 267, 306, 317, 338, 359, 375, 399, 408, 425, 440, 467, 497, 508, 527, 572, 579, 616, 633]}, "(0, 0, ζ)": {"ζ = 0": [-55, 0, 0, 0, 16, 41, 78, 83, 90, 109, 112, 135, 136, 140, 153, 175, 182, 185, 193, 205, 215, 217, 219, 219, 239, 247, 266, 284, 296, 323, 335, 358, 375, 398, 425, 429, 435, 437, 492, 505, 517, 585, 610, 619, 644], "ζ = 1/4*": [-48, 24, 25, 33, 46, 71, 71, 80, 95, 99, 102, 133, 138, 144, 154, 164, 167, 188, 202, 214, 215, 217, 232, 237, 237, 247, 260, 280, 292, 320, 324, 343, 384, 394, 421, 428, 442, 442, 488, 505, 518, 589, 605, 620, 646], "ζ = 1/2": [-42, 16, 30, 56, 56, 64, 74, 83, 87, 102, 118, 126, 142, 143, 148, 158, 166, 197, 215, 216, 218, 225, 232, 235, 240, 245, 261, 273, 287, 316, 317, 330, 383, 398, 416, 428, 445, 446, 486, 504, 519, 596, 598, 621, 648]}}, "density_of_states": {"bin_width_cm-1": 40, "percent_of_modes": [2, 6, 11, 12, 8, 12, 8, 5, 4, 4, 5, 5, 3, 4, 3, 4, 1], "percent_imaginary": 2.9}, "mean_frequency_cm-1": null, "zero_point_energy_meV_per_atom": null, "vibrational_entropy_J_per_K_mol_atoms": null, "isochoric_heat_capacity_J_per_K_mol_atoms": null}, "ground_state": {"method": "r²SCAN", "program": "our DFT code", "energy_above_hull_meV_per_atom": 4, "magnetic_order": "none"}, "notes_on_the_results": {"notes": ["There are imaginary modes at 6 of the 6 wavevectors that were calculated. The lowest calculated mode is 69i cm⁻¹ at q = (1/2, 1/2, 1/2). It has 93% of its kinetic energy on Na, and moves the atoms mostly along c. Na moves furthest. So the crystal would distort at 0 K, unless zero-point motion prevents it. Heat can make such a structure stable, which harmonic phonons can't show.", "The sums over the modes don't count as values, since they need every mode to be real. With every imaginary mode, which is 2.9% of all, taken as a real one of the same size, the sums over the zone give a mean frequency of 266 cm⁻¹, a zero-point energy of 49.6 meV per atom, and at 298 K an entropy of 27.3 and a heat capacity of 21.1 J/(K·mol of atoms)."]}, "run_times": {"this_property": ["Our DFT code, r²SCAN single point, 35 runs (15 atoms, 4×4×4 k-mesh): 12 to 20 s each on 4 vCPUs (AMD EPYC), summing to 9.8 min.", "Our DFT code, r²SCAN single point, 93 runs (30 atoms, 32 k-points): 8 to 16 s each on 16 vCPUs (AMD EPYC), summing to 18 min.", "Our DFT code, r²SCAN DFPT permittivity and Born charges with their ground state (15 atoms, 48 k-points, further k-points of its own for the field's response): 9 s on 16 vCPUs (AMD EPYC).", "phonopy, phonon spectrum and thermal properties from given force constants (15 atoms): 5 s on 4 vCPUs (AMD EPYC).", "phonopy, phonon density of states from given force constants (15 atoms): 3 s on 4 vCPUs (AMD EPYC).", "phonopy, phonon dispersion from given force constants (15 atoms): 1 s on 4 vCPUs (AMD EPYC).", "Together these used 5.5 vCPU-hours."]}}